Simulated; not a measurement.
{"stack_from_the_bottom_up": "Ir(111) | 1 atomic plane of TiN(001) | Ir(111)", "subject": "The electrical resistance and the adhesion of a thin crystalline layer between two conductors, as at the floor of a via in a chip's wiring.", "series": ["Conductors on both sides of 1 atomic plane of TiN(001) (what changes is the conductor, and with it the match of the lattices)", "Films of TiN(001) between two crystals of Ir(111) (what changes is the film's thickness)"], "method": {"structure": "Plane-wave PAW r²SCAN in our DFT code, at 0 K, with a smooth cutoff centred on 570 eV and no spin–orbit coupling. The slab has 182 atoms and 101 Å², with vacuum beyond it and a dipole correction. Its crystals share one plane lattice, at which each bulk was relaxed along the normal. Each lead's outer planes keep that bulk's spacing, and the upper ones move as one block. The rest was relaxed with 8 k-points in the plane and 0.2 eV of Gaussian smearing, without spin.", "search": "The learned potentials PET-MAD-XS and PET-MAD proposed forms, in 405 relaxations and short anneals. Those varied each crystal's translation and twin, and the number of each lead's atoms at its face (by whole formula units), which come from or go to its bulk. 2 of 2 independent searches ended within 0.01 J/m² of PET-MAD's lowest. r²SCAN relaxed 6 forms, and the lowest that kept both leads' crystals whole is given. The faces, their terminations and orientation, and the repeat were chosen, and not searched. The interfaces were kept sharp, so mixing and reaction weren't tried.", "resistance": "Landauer transmission at zero bias between two semi-infinite perfect crystals, from plane-wave PAW DFT in our DFT code, in r²SCAN, PBEsol and LAK (the meta-GGA of Lebeda, Aschebrock and Kümmel), all on one structure. The junction's potential comes from a slab of 342 atoms, with about 15 Å or more of each crystal, k-points that span 38 Å or more, a Gaussian smearing of 0.1 eV and no search for lower electronic states. Each crystal's potential comes from a bulk run of its own. The plane waves fade out smoothly around 570 eV in r²SCAN, 480 eV in PBEsol and 570 eV in LAK. The conductance per area, G, is averaged over the electrons' energies at 300 K, with the atoms at rest, and is summed over 52 inequivalent k-points in r²SCAN, on a fixed mesh of 10×10. With G₁ and G₂ the perfect crystals' ballistic conductances, the specific resistance is 1/G − (1/G₁ + 1/G₂)/2, a formula that takes the arriving electrons' directions to be randomised. 1 fΩ m² is 10⁻¹⁵ Ω m².", "adhesion": "The work of adhesion parts two materials. A bare lead is left with a perfect, pure face, for which any atoms come from or go to its bulk, and a film stays on its other side. The stack has the same layers from both ends, so only its upper side was parted. Each half keeps the stack's plane lattice, and was shaken and relaxed by r²SCAN, with no search for reconstructions. The energies are single points with 18 k-points and 0.15 eV of smearing, extrapolated to none, each with a search for lower electronic states, which tries other magnetic orders in r²SCAN only. PBEsol and RPBE use r²SCAN's structures, scaled evenly to their own mean volume of the two leads."}, "checks_and_errors": {"resistance": "This method missed its lab check. On sharp joins of 27 pairs of elemental metals, the main method differed from the resistances measured in cold, mostly sputtered multilayers by a factor of 1.8 on average, with 16 too high, and several off by over threefold. A magnet counted by a quarter of the sum of its two spins' resistances. Without the 4 pairs that mix most in those samples the mean factor was 1.6. Where two pairs' measurements differ by over 75%, it ordered them rightly 83% of the time. Through a layer of h-BN it was many orders of magnitude under the one measurement, whose transferred sheet may not have been in clean contact. We found no usable measurement for a conducting liner, a residue or a compound's join. As a second code, SIESTA with TBtrans repeated 88 of our smaller junctions in PBEsol, on the same structures and by the same formula. Of those, 53 had a liner or residue, and 81 were drawn at random. It gave no result on 2 more. It hadn't finished 2 more. Our DFT code's whole resistance differed from SIESTA's by a median 1.9%, and by at most 17%.", "adhesion": "Works of adhesion missed our lab check, on 12 similar pairs, nearly all with Cu. Clean cells at 0 K differed from the measurements, most of which were made hot, by 99% of their size on average (10 too high).", "our_tests_of_these_stacks": "In 12 stacks, longer leads with refined k-points moved the resistance by under 4%, but by 9% through graphene. In eight, denser k-points moved the work by under 1%. Relaxing 4 Å more of each lead moved the work by up to 3%, and the resistance by up to 4% in six joins and by 5, 9 and 21% through three crystalline films. In 11 such stacks drawn at random, a search of twice the effort from another seed found a form over 0.01 J/m² lower once, by 0.08 J/m². The match matters more: Mo(001) | TiN(001) | Mo(001) had about three times the resistance and twice the adhesion with Mo[100] along TiN[110], atom for atom, as with their cube axes aligned, at 8:9 cells.", "limits": "The film has no vacancies or grain boundaries, and its atoms are at rest, so it lacks a real film's own resistivity, and its resistance needn't rise with its thickness. A real liner is often amorphous, off its formula or oxidised. A small repeat has no widely spaced misfit dislocations, and fixes the crystals' orientation and strain."}, "layers_in_r²SCAN": {"lower Ir": {"crystal": "fcc", "surface_cells": 16, "principal_strains_in_the_plane_percent": [-0.1, -1.2], "strain_along_the_normal_percent": 0.3}, "TiN": {"crystal": "rock salt", "surface_cells": 11, "principal_strains_in_the_plane_percent": [2.4, 0.2], "height_from_its_lowest_atom_to_its_highest_A": 0.67, "mean_and_largest_distance_of_an_atom_from_its_crystal's_site_A": [0.19, 0.36], "least_angle_between_its_closest_rows_of_metal_atoms_and_those_of_the_crystal_below_deg": 4}, "upper Ir": {"crystal": "fcc", "surface_cells": 16, "principal_strains_in_the_plane_percent": [-0.1, -1.2], "strain_along_the_normal_percent": 0.3, "least_angle_between_its_closest_rows_of_metal_atoms_and_those_of_the_crystal_below_deg": 4, "orientation": "the lower lead's"}, "atoms_added_to_the_lower_and_the_upper_lead's_perfect_face": [0, 0]}, "resistance": {"by_method": {"r²SCAN": {"specific_resistance_fOhm_m2": 1.36, "conductance_per_fOhm_m2": 0.5298, "perfect_crystal's_ballistic_conductance_per_fOhm_m2": 1.9, "percent_of_channels_reflected": 72.2, "change_in_the_resistance_on_every_other_k_point_percent": -2.2}, "PBEsol": {"specific_resistance_fOhm_m2": 1.27, "conductance_per_fOhm_m2": 0.5584, "perfect_crystal's_ballistic_conductance_per_fOhm_m2": 1.93, "percent_of_channels_reflected": 71.0, "change_in_the_resistance_on_every_other_k_point_percent": -1.8}, "LAK": {"specific_resistance_fOhm_m2": 1.45, "conductance_per_fOhm_m2": 0.5043, "perfect_crystal's_ballistic_conductance_per_fOhm_m2": 1.87, "percent_of_channels_reflected": 73.1, "change_in_the_resistance_on_every_other_k_point_percent": -2.5}, "PBEsol+SOC": {"no_result": "It ran out of memory."}}, "range_across_methods_as_percent_of_their_mean": 13.0, "what_it_adds_to_a_via_of_10_by_10_nm_in_r²SCAN_ohm": 13.6}, "adhesion": {"TiN | upper Ir": {"work_of_adhesion_J_m2": {"r²SCAN": 2.27, "PBEsol": 2.51, "RPBE": 1.62}, "work_functions_of_the_parted_faces_in_r²SCAN_eV": {"lower half": 3.87, "upper half": 5.58}}}, "other_low_forms": [{"upper_lead's_orientation": "turned by 180° about the normal from the given form's", "r²SCAN_energy_over_the_given_form_J_m2": 0.034, "r²SCAN_specific_resistance_fOhm_m2": 1.26}], "with_copper_for_comparison": {"Cu(111) | 1 atomic plane of TiN(001) | Cu(111)": {"specific_resistance_fOhm_m2": {"r²SCAN": 0.858, "PBEsol": 0.84, "LAK": 0.889}, "least_work_of_adhesion_J_m2": {"r²SCAN": 1.67, "PBEsol": 1.84, "RPBE": 1.1}}}, "bonds_and_charges_in_r²SCAN": {"lower Ir | TiN": {"spacing_of_the_two_first_layers_A": 2.41, "their_ranges_of_heights_A": [0.31, 0.67], "pairs_of_the_two_materials": {"Ir-N": {"shortest_A": 2.08, "within_2.54_A": {"per_nm2": 5.9, "mean_A": 2.11}}, "Ir-Ti": {"shortest_A": 2.56, "within_3.43_A": {"per_nm2": 30.7, "mean_A": 2.91}}}, "atoms_at_the_interface": {"lower Ir": {"Ir": {"atoms": 16, "mean_bader_charge_e": -0.15}}, "TiN": {"Ti": {"atoms": 11, "mean_bader_charge_e": 1.82}, "N": {"atoms": 11, "mean_bader_charge_e": -1.42}}}}, "TiN | upper Ir": {"spacing_of_the_two_first_layers_A": 2.44, "their_ranges_of_heights_A": [0.67, 0.3], "pairs_of_the_two_materials": {"N-Ir": {"shortest_A": 2.07, "within_2.54_A": {"per_nm2": 4.9, "mean_A": 2.1}}, "Ti-Ir": {"shortest_A": 2.58, "within_3.43_A": {"per_nm2": 29.7, "mean_A": 2.9}}}, "atoms_at_the_interface": {"TiN": {"Ti": {"atoms": 11, "mean_bader_charge_e": 1.82}, "N": {"atoms": 11, "mean_bader_charge_e": -1.42}}, "upper Ir": {"Ir": {"atoms": 16, "mean_bader_charge_e": -0.16}}}}, "the leads' deeper relaxed planes": {"lower Ir": {"Ir": {"atoms": 32, "mean_bader_charge_e": 0.01}}, "upper Ir": {"Ir": {"atoms": 32, "mean_bader_charge_e": 0.01}}}, "net_bader_charge_e_per_nm2": {"lower Ir": -2.0, "TiN": 4.3, "upper Ir": -2.3}}, "structure": {"about": "The relaxed slab. Its first 32 atoms and its next 32 are perfect crystal, which the lower and the upper lead continue.", "cell_A": [[9.6897, 0.0, 0.0], [2.9572, 10.4357, 0.0], [0.0, 0.0, 36.0]], "atoms_A": [["Ir", 4.454, 4.363, 8.727], ["Ir", 7.061, 5.015, 8.727], ["Ir", 9.669, 5.667, 8.727], ["Ir", 2.586, 6.319, 8.727], ["Ir", 5.193, 6.972, 8.727], ["Ir", 7.801, 7.624, 8.727], ["Ir", 10.408, 8.276, 8.727], ["Ir", 3.325, 8.928, 8.727], ["Ir", 5.933, 9.581, 8.727], ["Ir", 8.54, 10.233, 8.727], ["Ir", 8.19, 0.449, 8.727], ["Ir", 1.107, 1.102, 8.727], ["Ir", 3.715, 1.754, 8.727], ["Ir", 6.322, 2.406, 8.727], ["Ir", 8.929, 3.058, 8.727], ["Ir", 1.847, 3.71, 8.727], ["Ir", 5.568, 5.453, 6.5], ["Ir", 8.175, 6.106, 6.5], ["Ir", 10.782, 6.758, 6.5], ["Ir", 3.7, 7.41, 6.5], ["Ir", 6.307, 8.062, 6.5], ["Ir", 8.914, 8.715, 6.5], ["Ir", 11.521, 9.367, 6.5], ["Ir", 4.439, 10.019, 6.5], ["Ir", 4.089, 0.236, 6.5], ["Ir", 6.696, 0.888, 6.5], ["Ir", 9.303, 1.54, 6.5], ["Ir", 2.221, 2.192, 6.5], ["Ir", 4.828, 2.844, 6.5], ["Ir", 7.435, 3.497, 6.5], ["Ir", 10.043, 4.149, 6.5], ["Ir", 2.96, 4.801, 6.5], ["Ir", 7.05, 7.115, 26.934], ["Ir", 9.657, 7.767, 26.934], ["Ir", 2.575, 8.42, 26.934], ["Ir", 5.182, 9.072, 26.934], ["Ir", 7.789, 9.724, 26.934], ["Ir", 10.396, 10.376, 26.934], ["Ir", 0.357, 0.593, 26.934], ["Ir", 2.964, 1.245, 26.934], ["Ir", 5.571, 1.897, 26.934], ["Ir", 8.178, 2.549, 26.934], ["Ir", 1.096, 3.202, 26.934], ["Ir", 3.703, 3.854, 26.934], ["Ir", 6.31, 4.506, 26.934], ["Ir", 8.918, 5.158, 26.934], ["Ir", 1.835, 5.811, 26.934], ["Ir", 4.442, 6.463, 26.934], ["Ir", 5.936, 6.024, 29.162], ["Ir", 8.543, 6.677, 29.162], ["Ir", 11.151, 7.329, 29.162], ["Ir", 4.068, 7.981, 29.162], ["Ir", 6.676, 8.633, 29.162], ["Ir", 9.283, 9.286, 29.162], ["Ir", 11.89, 9.938, 29.162], ["Ir", 1.85, 0.154, 29.162], ["Ir", 4.458, 0.807, 29.162], ["Ir", 7.065, 1.459, 29.162], ["Ir", 9.672, 2.111, 29.162], ["Ir", 2.59, 2.763, 29.162], ["Ir", 5.197, 3.415, 29.162], ["Ir", 7.804, 4.068, 29.162], ["Ir", 10.411, 4.72, 29.162], ["Ir", 3.329, 5.372, 29.162], ["Ir", 1.11, 1.116, 15.395], ["Ir", 3.727, 1.8, 15.387], ["Ir", 6.33, 2.417, 15.368], ["Ir", 8.902, 3.067, 15.569], ["Ir", 1.844, 3.732, 15.57], ["Ir", 4.476, 4.426, 15.547], ["Ir", 7.077, 5.043, 15.309], ["Ir", 9.669, 5.7, 15.302], ["Ir", 2.573, 6.333, 15.279], ["Ir", 5.22, 6.979, 15.262], ["Ir", 7.818, 7.593, 15.295], ["Ir", 10.425, 8.244, 15.329], ["Ir", 3.323, 8.89, 15.555], ["Ir", 5.981, 9.569, 15.487], ["Ir", 8.611, 10.224, 15.483], ["Ir", 8.205, 0.458, 15.361], ["Ir", 2.219, 2.186, 13.199], ["Ir", 4.812, 2.845, 13.187], ["Ir", 7.431, 3.48, 13.167], ["Ir", 10.041, 4.116, 13.193], ["Ir", 2.968, 4.772, 13.179], ["Ir", 5.578, 5.436, 13.126], ["Ir", 8.194, 6.089, 13.089], ["Ir", 10.797, 6.741, 13.091], ["Ir", 3.704, 7.409, 13.119], ["Ir", 6.302, 8.071, 13.131], ["Ir", 8.908, 8.709, 13.151], ["Ir", 11.535, 9.339, 13.169], ["Ir", 4.445, 9.998, 13.211], ["Ir", 4.096, 0.223, 13.206], ["Ir", 6.705, 0.876, 13.178], ["Ir", 9.315, 1.534, 13.187], ["Ir", 3.333, 3.265, 10.943], ["Ir", 5.939, 3.914, 10.935], ["Ir", 8.549, 4.561, 10.932], ["Ir", 1.47, 5.217, 10.931], ["Ir", 4.077, 5.876, 10.933], ["Ir", 6.686, 6.536, 10.922], ["Ir", 9.298, 7.191, 10.91], ["Ir", 11.903, 7.844, 10.91], ["Ir", 4.819, 8.5, 10.924], ["Ir", 7.424, 9.151, 10.937], ["Ir", 10.03, 9.803, 10.941], ["Ir", 9.68, 0.012, 10.946], ["Ir", 2.599, 0.665, 10.943], ["Ir", 5.208, 1.317, 10.945], ["Ir", 7.813, 1.965, 10.945], ["Ir", 10.42, 2.613, 10.949], ["Ti", 6.344, 4.339, 17.727], ["Ti", 9.287, 5.354, 17.809], ["Ti", 2.626, 6.226, 17.936], ["Ti", 5.42, 7.278, 17.888], ["Ti", 8.29, 8.253, 17.816], ["Ti", 11.202, 9.117, 17.812], ["Ti", 4.438, 10.086, 17.814], ["Ti", 4.414, 0.563, 17.849], ["Ti", 7.36, 1.501, 17.841], ["Ti", 10.263, 2.434, 17.855], ["Ti", 3.467, 3.319, 17.792], ["N", 8.427, 3.375, 17.632], ["N", 1.63, 4.294, 17.581], ["N", 4.466, 5.197, 17.531], ["N", 7.271, 6.372, 18.083], ["N", 10.143, 7.316, 18.067], ["N", 3.407, 8.237, 17.561], ["N", 6.29, 9.181, 17.503], ["N", 9.199, 10.1, 17.493], ["N", 9.367, 0.587, 18.164], ["N", 2.579, 1.476, 18.164], ["N", 5.483, 2.399, 18.102], ["Ir", 7.783, 9.686, 20.27], ["Ir", 5.166, 9.03, 20.282], ["Ir", 2.567, 8.413, 20.291], ["Ir", 9.682, 7.745, 20.098], ["Ir", 7.045, 7.076, 20.074], ["Ir", 4.412, 6.477, 20.271], ["Ir", 1.831, 5.785, 20.356], ["Ir", 8.916, 5.13, 20.369], ["Ir", 6.295, 4.506, 20.362], ["Ir", 3.688, 3.889, 20.355], ["Ir", 1.078, 3.239, 20.346], ["Ir", 8.157, 2.582, 20.303], ["Ir", 5.563, 1.92, 20.127], ["Ir", 2.91, 1.259, 20.193], ["Ir", 0.282, 0.594, 20.171], ["Ir", 10.373, 10.362, 20.298], ["Ir", 6.684, 8.633, 22.469], ["Ir", 4.084, 7.993, 22.501], ["Ir", 11.153, 7.35, 22.503], ["Ir", 8.543, 6.706, 22.481], ["Ir", 5.93, 6.048, 22.509], ["Ir", 3.314, 5.389, 22.548], ["Ir", 10.391, 4.737, 22.569], ["Ir", 7.784, 4.085, 22.557], ["Ir", 5.191, 3.412, 22.522], ["Ir", 2.599, 2.762, 22.504], ["Ir", 9.673, 2.122, 22.493], ["Ir", 7.054, 1.482, 22.48], ["Ir", 4.453, 0.821, 22.447], ["Ir", 1.845, 0.171, 22.455], ["Ir", 11.881, 9.947, 22.483], ["Ir", 9.272, 9.286, 22.476], ["Ir", 5.565, 7.562, 24.728], ["Ir", 2.957, 6.911, 24.734], ["Ir", 10.037, 6.264, 24.732], ["Ir", 7.428, 5.604, 24.733], ["Ir", 4.819, 4.944, 24.729], ["Ir", 2.207, 4.285, 24.741], ["Ir", 9.289, 3.633, 24.75], ["Ir", 6.682, 2.98, 24.743], ["Ir", 4.077, 2.326, 24.726], ["Ir", 1.472, 1.676, 24.715], ["Ir", 8.559, 1.025, 24.715], ["Ir", 5.949, 0.381, 24.715], ["Ir", 6.298, 10.161, 24.719], ["Ir", 3.691, 9.509, 24.714], ["Ir", 10.773, 8.865, 24.72], ["Ir", 8.168, 8.212, 24.719]]}, "run_times": ["r²SCAN relaxation of a bulk crystal, in our DFT code, 2 runs (1 to 2 atoms): 6 to 8 s each on 8 vCPUs (AMD EPYC).", "r²SCAN relaxation of the bulk crystals on their common plane lattice, in our DFT code (2 atoms): 186 s on 8 vCPUs (AMD EPYC).", "search for the stack's forms with the learned potentials PET-MAD-XS and PET-MAD, 2 runs (182 atoms): 973 to 1,230 s each on 16 vCPUs (AMD EPYC, Intel Xeon).", "r²SCAN relaxation of the stack, in our DFT code, 5 runs (179 to 182 atoms): 81 to 184 s each on one H200.", "r²SCAN single point of a strained bulk crystal, in our DFT code (1 atoms): 55 s on 16 vCPUs (AMD EPYC).", "r²SCAN relaxation of the stack, in our DFT code (180 atoms): 247 s on one H100.", "r²SCAN single point, in our DFT code, 3 runs (80 to 182 atoms): 70 to 122 s each on one H200.", "r²SCAN single point, in our DFT code (182 atoms): 159 s on one H100.", "r²SCAN relaxation of one of the parted halves, in our DFT code (102 atoms): 26 s on one H100.", "PBEsol relaxation of a bulk crystal, in our DFT code (1 atoms): 5 s on 8 vCPUs (AMD EPYC).", "PBEsol single point, in our DFT code (102 atoms): 36 s on one H200.", "RPBE relaxation of a bulk crystal, in our DFT code (1 atoms): 5 s on 8 vCPUs (AMD EPYC).", "RPBE single point, in our DFT code, 2 runs (80 to 102 atoms): 33 to 42 s each on one H200.", "r²SCAN relaxation of one of the parted halves, in our DFT code (80 atoms): 12 s on one H200.", "PBEsol single point, in our DFT code, 2 runs (80 to 182 atoms): 33 to 73 s each on one H100.", "RPBE single point, in our DFT code (182 atoms): 72 s on one H100.", "r²SCAN transmission in our DFT code, 2 runs (342 atoms): 234 to 236 s each on one H200.", "PBEsol transmission in our DFT code (342 atoms): 191 s on one H200.", "LAK transmission in our DFT code (342 atoms): 253 s on one H200.", "transmission in our DFT code, with no result as it ran out of memory: 178 s on one H200.", "PBEsol+SOC transmission in our DFT code, in which at least one calculation stopped for want of memory, 2 runs: 5 to 927 s each on 32 vCPUs (AMD EPYC, Intel Xeon)."]}